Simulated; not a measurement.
{"formula": "Ag2CuSiS4", "space_group": "I-4", "property": "magnetic ground state among collinear orders", "method": {"name": "r²SCAN", "program": "dft", "known_error": "On metals with no moment on V to Ni or in an f shell in our tests, it told rightly whether a magnet has a net moment or is an antiferromagnet in 4 of 7, gave moments to 7 of 18 that have no magnetic order, and made weak magnets' moments several times too large. Its competing phases and elements may have used any of our builds. Put on one zero, their energies agreed within 0.13 meV per atom in nine of ten, but about one magnetic run in fifty ended in another state."}, "notes": ["The moments are spins alone, and a site's is that within a sphere whose radius is about 0.4 of its atom's shortest bond.", "A label such as Ag1 counts that element's sites, in the structure's order."], "caution": "Some of these results are doubtful; see the notes after them.", "values": {"magnetic_order": "ferromagnetic", "kind_of_order_is_decided_in_this_method": true, "net_moment_μB_per_formula_unit": 0.92, "magnetisation_T": 0.067, "site_moments_μB": {"Ag1": 0.07, "Ag2": 0.08, "Cu": 0.24, "S": 0.08}, "spin_polarisation_at_fermi_level_percent": -42, "list_of_orders": [{"order": "parallel spins", "energy_meV_per_magnetic_atom": 0}, {"order": "no moments", "energy_meV_per_magnetic_atom": 9.8}]}, "structure": {"cell": {"a": 5.592, "c": 10.31}, "sites": [["Ag", "2a", 0, 0, 0], ["Ag", "2c", 0, 0.5, 0.25], ["Cu", "2b", 0, 0, 0.5], ["Si", "2d", 0, 0.5, 0.75], ["S", "8g", 0.201, 0.2626, 0.6296]], "relaxed_in": "r²SCAN", "starting_structure": "a calculated one from the Alexandria database"}, "ground_state": {"method": "r²SCAN", "program": "dft", "energy_above_hull_meV_per_atom": 17}, "notes_on_the_results": {"notes": ["By their coarse meshes of k-points, the list's energies can be several meV off.", "The polarisation is averaged over about 0.1 eV, and is negative since it favours the minority spin.", "DFT often gives a metal weak moments that the real one lacks, so this one's may not be real.", "This is the lowest state found from six collinear starts. The list's distances and energies, per Cu, are from rougher runs with fewer k-points, on the structure relaxed from parallel spins. With the full k-points, and relaxed only where that promised a gain, the best other state lies 12.3 meV per Cu higher.", "The majority spin has a gap of 2.25 eV, with the Fermi level within 0.05 eV of its lower edge."]}}